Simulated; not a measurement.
{"formula": "CeMo2O8", "space_group": "P-3m1", "property": "spin–orbit splittings at the band edges", "method": {"name": "r²SCAN with spin–orbit coupling", "program": "dft", "known_error": "In our tests on 11 semiconductors with no atom heavier than tellurium, r²SCAN's split-off energies were typically 5% under the measured ones (in Carrier and Wei, arXiv:cond-mat/0403409), while its gaps are usually too narrow, and its spin splittings have had only one test against measurement (Sakano et al., arXiv:1205.3005)."}, "notes": ["The bands, and so the gap, were made self-consistent with spin–orbit coupling, with no atom moved.", "The crystal has an inversion, which with time reversal keeps every level twofold, so no band's spins are split.", "The remaining notes are on the crystal's structure and ground state.", "The gap in r²SCAN+rVV10 is typically 20 to 30% too narrow, by our tests."], "caution": "The crystal's structure or ground state is in some doubt; see the notes after the results.", "structure": {"cell": {"a": 6.279, "c": 4.84}, "sites": [["Ce", "1a", 0, 0, 0], ["Mo", "2d", "1/3", "2/3", 0.3449], ["O", "2d", "1/3", "2/3", 0.6972], ["O", "6i", 0.1754, 0.8246, 0.2415]], "relaxed_in": "r²SCAN+rVV10", "starting_structure": "a calculated one from the Alexandria database"}, "values": {"r²SCAN_gap_without_the_coupling_eV": 2.22, "r²SCAN_gap_with_the_coupling_eV": 2.05, "valence_top_at": "Γ", "conduction_bottom_at": "A", "valence_spin_splitting_meV": 0, "valence_spin_splitting_coefficient_α_eV_Å": 0, "conduction_spin_splitting_meV": 0, "conduction_spin_splitting_coefficient_α_eV_Å": 0}, "ground_state": {"method": "r²SCAN+rVV10", "program": "dft", "energy_above_hull_meV_per_atom": 52, "magnetic_order": "none"}, "notes_on_the_results": {"notes": ["Without the coupling, neither edge is a threefold level that lies clear of the other bands, so no split-off energy is given.", "The remaining notes are on the crystal's structure and ground state.", "The crystal's relaxation moved far from the starting structure."]}, "run_times": {"this_property": ["r²SCAN single point, 2 runs (11 atoms): 6 s (80 k-points) and 11 s (252 k-points) on 4 vCPUs (Intel Xeon).", "r²SCAN single point with band energies, 3 runs (11 atoms, 80 k-points): from 8 s (bands at 24 k-points) to 17 s (bands at 69 k-points) on 4 vCPUs (Intel Xeon), summing to 37 s.", "r²SCAN+SOC single point with band energies (11 atoms, 80 k-points, with a search for the band edges over many further k-points): 10 s on 16 vCPUs (Intel Xeon).", "Together these used 6.3 vCPU-minutes."]}}